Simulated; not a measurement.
{"formula": "CaAu8In2", "space_group": "C2/m", "property": "Mössbauer parameters", "of": {"nucleus": "197Au"}, "method": {"name": "r²SCAN", "program": "dft", "known_error": "Those of linear gold(I) were 11 to 38% too small, and those of square-planar gold(III) up to 1.9 mm/s off, most of all where the measured one is near zero."}, "notes": ["Spin–orbit coupling is left out, which can move the gradients at and beside Au and In. In our tests it moved some heavy elements' by next to nothing, and Bi's in Bi₂Se₃ by over half.", "Where the asymmetry is near 1, the signs and Vzz's axis say little."], "caution": "Some of these results are doubtful; see the notes after them.", "values": {"sites": {"Au1": {"isomer_shift_mm_per_s": null, "quadrupole_splitting_mm_per_s": 0.52, "Vzz_1e21_V_per_m2": 4.82, "asymmetry": 0.4, "Vzz_axis": "at 47° to its shortest bond (to In)"}, "Au2": {"isomer_shift_mm_per_s": null, "quadrupole_splitting_mm_per_s": 0.75, "Vzz_1e21_V_per_m2": 6.76, "asymmetry": 0.51, "Vzz_axis": "along its bonds to Au and Ca"}, "Au3": {"isomer_shift_mm_per_s": null, "quadrupole_splitting_mm_per_s": 1.23, "Vzz_1e21_V_per_m2": 10.3, "asymmetry": 0.92, "Vzz_axis": "at 48° to its shortest bond (to In)"}, "Au4": {"isomer_shift_mm_per_s": null, "quadrupole_splitting_mm_per_s": 0.67, "Vzz_1e21_V_per_m2": 5.72, "asymmetry": 0.83, "Vzz_axis": "at 41° to its shortest bond (to In)"}}}, "structure": {"cell": {"a": 15.513, "b": 4.135, "c": 6.836, "beta": 107.56}, "sites": [["Ca", "2a", 0, 0, 0], ["Au", "4i", 0.0944, 0, 0.4595], ["Au", "4i", 0.1769, 0, 0.9167], ["Au", "4i", 0.3567, 0, 0.7939], ["Au", "4i", 0.4589, 0, 0.2768], ["In", "4i", 0.2807, 0, 0.3402]], "relaxed_in": "r²SCAN", "starting_structure": "a calculated one from the Alexandria database"}, "ground_state": {"method": "r²SCAN", "program": "dft", "energy_above_hull_meV_per_atom": 64, "magnetic_order": "none"}, "notes_on_the_results": {"notes": ["The parameters are for atoms at rest. Velocities are for the γ ray of 77.3 keV. The splitting has the sign of eQVzz, for the ground level's tabulated quadrupole moment Q of +547 mb (Stone, IAEA, INDC(NDS)-0833, 2021). A site's number counts its element's sites in the structure's order.", "At Au1 the isomer shift comes out as +0.60 mm/s.", "At Au2 the isomer shift comes out as +0.92 mm/s.", "At Au2, a coarser mesh of k-points changes the quadrupole splitting by 0.04 mm/s.", "At Au3 the isomer shift comes out as +1.71 mm/s.", "At Au4 the isomer shift comes out as +1.39 mm/s.", "By Löwdin's projections in the DFT code, Au2's d orbitals hold 9.72 electrons, and dxy + dx²−y² − (dxz + dyz)/2 − dz² is 0.00, with z along the axis of Vzz; Au3's d orbitals hold 9.70 electrons, and dxy + dx²−y² − (dxz + dyz)/2 − dz² is 0.00, with z along the axis of Vzz; Au4's d orbitals hold 9.73 electrons, and dxy + dx²−y² − (dxz + dyz)/2 − dz² is 0.00, with z along the axis of Vzz. These counts move charge from anions to cations, so they compare only between sites with like neighbours, and to about 0.03 electron. A positive imbalance makes Vzz more positive, but uneven p orbitals, which aren't counted, often outweigh it.", "The isomer shift is against a source in Pt, from the density at the nucleus by a straight line that is fitted to the measured shifts of 12 sites. It misses those by nearly a fifth of their range, so the shift isn't given as a value."]}, "run_times": {"this_property": ["r²SCAN single point with electric field gradients (11 atoms, 1,024 k-points): 56 s on 16 vCPUs (Intel Xeon).", "r²SCAN single point with electric field gradients on a coarser k-mesh as a check (11 atoms, 450 k-points): 60 s on 4 vCPUs (Intel Xeon).", "r²SCAN single point (11 atoms, 432 k-points): 16 s on 16 vCPUs (Intel Xeon).", "Together these used 23 vCPU-minutes."]}}